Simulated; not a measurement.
{"subject": "Diffusion of one Rh adatom on Rh(111) under 3% of biaxial tension", "series": ["Adatoms on Rh(111) under 3% of biaxial tension, in which the adatom changes", "Rh adatoms on Rh(111), under strain, in which the biaxial strain changes"], "substrate": "The cell has Rh₆₄ and one adatom, in 11.01 × 11.01 Å at 60°, and is 22.1 Å high. It was cut from the fcc crystal (a = 3.780 Å in PBEsol), with close-packed rows along x, and its lowest 32 atoms are held. The clean slab was relaxed in each semilocal method, also from one random shake, which found nothing lower by over 0.02 eV. No other reconstruction was tried, whatever the real face does.", "method": {"PBEsol": "Plane-wave PAW in the DFT code, with a cutoff of 420 eV (the middle of a smooth one), 3 × 3 k-points centred on Γ, Gaussian smearing of 0.15 eV extrapolated to zero, and a dipole correction. Sites and saddles were run without spin, unless a test of each found a lower magnetic state. Each site and saddle is converged to 0.03 eV/Å on DFT's own forces, and each saddle's DFT curvature along its path is negative or nearly zero, unless a doubt says otherwise. Forces had an SCF tolerance of 1e-6 eV an atom, which is looser than the default. Each energy had the default, and the program's search for lower electronic states. In a magnetic slab that search keeps the order of the slab's moments.", "r²SCAN+rVV10": "Converged in the same way at its own lattice constant (+0.2%), with a cutoff of 450 eV. Its points began at PBEsol's, and it had no search of its own for other sites or paths.", "RPBE": "Converged in the same way at its own lattice constant (+1.9%), with a cutoff of 420 eV. Its points began at PBEsol's, and it had no search of its own for other sites or paths.", "search": "The learned potential PET-MAD-S v1.6.0, corrected to this case's 10 PBEsol points, proposed the structures. From 6 unlike places it found 2 sites and traced 2 paths between sites, and 4 exchanges with one surface atom, of which DFT followed the lowest if it came within about 0.6 eV of the hops. Every energy here is DFT's, but which sites a saddle joins, and the stability of each point in other directions, rest on that corrected potential.", "left_out": "The energies have no zero-point or thermal part, and no spin–orbit coupling. The cell is neutral, and the surface has no defects but those named."}, "known_errors": ["No measurement on a strained, capped, alloyed or partly covered metal was compared. Against 87 measured barriers on flat faces, mostly of metals, r²SCAN+rVV10's median error is 26% (0.08 eV), more often too high than too low, which misses our mark of 20%. Between cases that share an adatom or a substrate and differ by over 0.1 eV, it has the right order in 169 of 186 pairs, with a mean error of 47% of the mean difference. The measurements have errors too, and those of different laboratories sometimes differ severalfold. On the 67 that all three have, the median errors are 25% in r²SCAN+rVV10, 26% in PBEsol and 19% in RPBE.", "Against 26 measured adsorption energies of metal atoms, nearly all on metals, r²SCAN+rVV10's median error is 26% (0.53 eV; always guessing the measured median gives 15%), and it binds too strongly in 21. That misses our mark of 10%.", "A harder search from other starts, begun on another potential, was made for 24 random cases of this sort. It changed none of 31 barriers by over 0.03 eV, and 2 more had a value in only one of the searches. Rearranged structures are only met by chance, and it met one over 0.1 eV below the usual search's lowest in 1 of those cases. In one its lowest site was 1.6 eV (20%) higher.", "In 15 random cases on flat metals, two more layers with a finer k-mesh and more vacuum changed barriers by a mean of 0.01 eV (2% of their mean size) and at most 0.03 eV, and adsorption energies by a mean of 0.04 eV (1% or less of their mean size) and at most 0.14 eV. In 1 case the larger cell gave no barrier. In one more the two cells' lowest sites were unlike structures, 2.8 eV apart.", "In 11 random cases on flat metals, a wider cell changed barriers by a mean of 0.01 eV (3% of their mean size) and at most 0.07 eV, and adsorption energies by a mean of 0.04 eV (1% of their mean size) and at most 0.11 eV. In one more the two cells' lowest sites were unlike structures, 1.1 eV apart."], "meanings": "An adsorption energy is from the clean slab and the free atom, and is negative where the atom binds. A barrier for hopping is the highest saddle on the lowest route that was found from the adatom's lowest site to a copy of it, less that site's energy. A structure counts as rearranged, and not as a site, if an atom of the slab has left its place, or if the adatom lies over 2 Å below where it would touch the slab from above (by covalent radii).", "doubts": ["Some of these results are doubtful; see the notes after them."], "energies_eV": {"barrier for hopping, in the easiest direction": {"PBEsol": 0.342, "r²SCAN+rVV10": 0.228, "RPBE": 0.271}, "adsorption energy": {"PBEsol": -5.232, "r²SCAN+rVV10": -4.331, "RPBE": -3.84}}, "agreement_between_methods": ["The barrier for hopping spans 0.114 eV among these 3 methods, or 41% of their mean size.", "The adsorption energy spans 1.392 eV among these 3 methods, or 31% of their mean size.", "They agree on the sign of each energy that more than one of them gives."], "rates_per_second": {"about": "At 25, 100, 250 and 400 °C, for crossing one copy of that saddle from the site that its barrier counts from, by transition-state theory with no tunnelling or recrossing. Every method takes PBEsol's prefactors, which treat the adatom alone, on a held slab, as a quantum harmonic oscillator. The prefactors haven't been checked against measurements, and an error of 0.1 eV in a barrier changes a rate 49-fold at 25 °C and 5.6-fold at 400 °C.", "hopping, in the easiest direction": {"prefactor": "3.6e12, 3.6e12, 3.5e12, 3.5e12 (from vibrations of 3.8, 3.8 and 5.2 THz at the site, and 3.9 and 5.6 THz across the saddle)", "PBEsol": "5.9e6, 8.6e7, 1.8e9, 9.7e9", "r²SCAN+rVV10": "5.0e8, 3.0e9, 2.3e10, 6.9e10", "RPBE": "9.4e7, 7.8e8, 8.7e9, 3.3e10", "fastest_over_slowest": "85, 35, 13, 7.1"}}, "routes_in_PBEsol": {"barrier for hopping, in the easiest direction": "Routes of this height span the whole plane. On the corrected potential one of them has 2 moves, of 1.6 and 1.6 Å, and advances by (-1.4, -2.4) Å."}, "sites_and_saddles_in_PBEsol": {"lowest site": {"place": "an hcp hollow (above an atom of the second layer)", "nearest_neighbours_A": "3 Rh at 2.39", "height_over_the_clean_slab's_outermost_atom_A": 1.55, "most_displaced_atom_of_the_slab": "Rh, by 0.26 Å", "adatom's_Bader_charge_e": 0.0, "adatom's_Hirshfeld_moment_muB": 0.0, "change_in_the_work_function_eV": -0.27, "atoms_around_the_adatom_A": "Rh 0.00 0.00 0.00; Rh -1.60 0.92 -1.52; Rh 0.00 -1.85 -1.52; Rh 1.60 0.92 -1.52; Rh -2.74 -1.58 -1.54; Rh 0.00 3.17 -1.54; Rh 2.74 -1.58 -1.54; Rh 0.00 0.00 -3.58"}, "saddle of the hop": {"energy_over_the_lowest_site_eV": 0.342, "place": "0.2 Å from a bridge", "nearest_neighbours_A": "2 Rh at 2.38, 1 Rh at 2.75", "height_over_the_clean_slab's_outermost_atom_A": 1.8, "most_displaced_atom_of_the_slab": "Rh, by 0.19 Å", "adatom's_Bader_charge_e": 0.0, "adatom's_Hirshfeld_moment_muB": 0.0, "change_in_the_work_function_eV": -0.34, "adatom's_rough_share_of_the_motion_along_the_path": 0.93, "atoms_around_the_adatom_A": "Rh 0.00 0.00 0.00; Rh 1.56 -0.15 -1.79; Rh -1.56 -0.15 -1.79; Rh 0.00 2.13 -1.74; Rh 0.00 -2.51 -1.75; Rh -2.78 2.23 -1.79; Rh 2.78 2.23 -1.79; Rh 0.00 -0.97 -3.89; Rh -2.77 -2.58 -1.80; Rh 2.77 -2.58 -1.80"}, "other site 1": {"energy_over_the_lowest_site_eV": 0.262, "place": "an fcc hollow (above no atom of the second layer)", "nearest_neighbours_A": "3 Rh at 2.39", "height_over_the_clean_slab's_outermost_atom_A": 1.63, "most_displaced_atom_of_the_slab": "Rh, by 0.23 Å", "adatom's_Bader_charge_e": -0.01, "adatom's_Hirshfeld_moment_muB": 0.0, "change_in_the_work_function_eV": -0.27, "atoms_around_the_adatom_A": "Rh 0.00 0.00 0.00; Rh 0.00 1.81 -1.56; Rh -1.57 -0.90 -1.56; Rh 1.57 -0.91 -1.56; Rh 2.77 1.60 -1.61; Rh -2.77 1.60 -1.61; Rh 0.00 -3.19 -1.61; Rh 1.36 0.79 -3.69; Rh 0.00 -1.57 -3.69; Rh -1.36 0.79 -3.69"}}, "clean_surface": {"work_function_eV": {"PBEsol": 5.21, "r²SCAN+rVV10": 5.06, "RPBE": 4.87}, "top_layer's_d_band_centre_from_the_Fermi_level_eV": {"PBEsol": {"Rh": -1.69}}, "largest_Hirshfeld_moment_of_an_atom_muB": {"PBEsol": 0.0, "r²SCAN+rVV10": 0.75, "RPBE": 0.0}}, "free_atom": {"moment_muB": {"PBEsol": 3.0, "r²SCAN+rVV10": 3.0, "RPBE": 3.0}}, "notes_on_the_results": {"doubts": ["For the lowest site, the program warned in RPBE that it couldn't rule out a lower magnetic state.", "The methods give the adatom unlike spins at its lowest site, with 0.0 μB in PBEsol, 1.3 μB in r²SCAN+rVV10 and 0.0 μB in RPBE.", "The clean slab is magnetic in r²SCAN+rVV10 (up to 0.75 μB on an atom), but not in PBEsol and RPBE. That magnetism may be an error of the functional, which its values then carry."]}, "run_times": ["r²SCAN+rVV10 relaxation of a bulk metal in the DFT code (1 atoms): 9 s on 8 vCPUs (AMD EPYC).", "r²SCAN+rVV10 relaxation of a clean slab (64 atoms): 1,009 s on 16 vCPUs (AMD EPYC).", "PBEsol relaxation of a bulk metal in the DFT code (1 atoms): 8 s on 8 vCPUs (AMD EPYC).", "PBEsol relaxation of a clean slab, 2 runs (64 atoms): 43 to 320 s each on 16 vCPUs (AMD EPYC).", "search for sites and paths on the learned potential PET-MAD-S v1.6.0 (65 atoms): 147 s on 8 vCPUs (Intel Xeon).", "PBEsol single points that steer the search in the DFT code, 2 runs (65 atoms): 335 to 352 s each on 16 vCPUs (Intel Xeon).", "search for sites and paths on the learned potential PET-MAD-S v1.6.0, corrected to the DFT points so far, 3 runs (65 atoms): 82 to 232 s each on 8 vCPUs (Intel Xeon).", "PBEsol points that settle a minimum, and its search for lower states, in the DFT code, 2 runs (65 atoms): 186 to 653 s each on 16 vCPUs (AMD EPYC, Intel Xeon).", "PBEsol points that settle a saddle, and its search for lower states, in the DFT code (65 atoms): 618 s on 16 vCPUs (Intel Xeon).", "PBEsol single point of a clean slab, with the search for lower states, in the DFT code (64 atoms): 459 s on 16 vCPUs (Intel Xeon).", "PBEsol states of a free atom in the DFT code (1 atoms): 15 s on 8 vCPUs (AMD EPYC).", "PBEsol single points for the adatom's vibrations in the DFT code, 2 runs (65 atoms): 137 to 211 s each on 16 vCPUs (AMD EPYC, Intel Xeon).", "r²SCAN+rVV10 single point of a clean slab, with the search for lower states, in the DFT code (64 atoms): 420 s on 16 vCPUs (Intel Xeon).", "r²SCAN+rVV10 states of a free atom in the DFT code (1 atoms): 35 s on 8 vCPUs (AMD EPYC).", "r²SCAN+rVV10 points that settle a minimum, and its search for lower states, in the DFT code, 2 runs (65 atoms): 1,144 to 1,269 s each on 16 vCPUs (AMD EPYC, Intel Xeon).", "r²SCAN+rVV10 points that settle a saddle, and its search for lower states, in the DFT code (65 atoms): 655 s on 16 vCPUs (AMD EPYC).", "RPBE relaxation of a bulk metal in the DFT code (1 atoms): 8 s on 8 vCPUs (AMD EPYC).", "RPBE relaxation of a clean slab, 2 runs (64 atoms): 197 to 664 s each on 16 vCPUs (AMD EPYC, Intel Xeon).", "RPBE single point of a clean slab, with the search for lower states, in the DFT code (64 atoms): 1,403 s on 16 vCPUs (Intel Xeon).", "RPBE states of a free atom in the DFT code (1 atoms): 13 s on 8 vCPUs (AMD EPYC).", "RPBE points that settle a minimum, and its search for lower states, in the DFT code, 2 runs (65 atoms): 659 to 838 s each on 16 vCPUs (AMD EPYC, Intel Xeon).", "RPBE points that settle a saddle, and its search for lower states, in the DFT code (65 atoms): 522 s on 16 vCPUs (AMD EPYC)."]}